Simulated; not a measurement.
{"formula": "Cd4ZnSe5", "space_group": "R3m", "property": "point defect", "of": {"defect": "Se on Zn's site"}, "method": {"name": "r²SCAN+rVV10 supercell at one k-point, searched from several starting structures in PBEsol, corrected for its size, and set against HSE06's band edges", "program": "VASP 6.6.1, with our DFT code for the band edges and the permittivity, and pydefect 0.10.1 for the correction"}, "notes": ["Charges from +4 to −2 were calculated, in a supercell of 70 atoms whose images lie 11.2 Å apart. There, at one mean-value k-point, away from Γ, VASP relaxed 27 defect structures with PBEsol, and then, with r²SCAN+rVV10, the best at each charge that the defect held. A relaxation stops, often at its first step in the second functional, once it is predicted to gain under 4 meV more in the first or 8 meV in the second, and that gain is counted. One that runs out of steps may have up to 50 meV left. The size correction (after Kumagai and Oba) uses a static permittivity of 9.7 to 10.1 by axis."], "caution": "Some of these results are doubtful; see the notes after them.", "structure": {"cell": {"a": 4.24, "c": 52.336}, "sites": [["Cd", "3a", 0, 0, 0], ["Cd", "3a", 0, 0, 0.1965], ["Cd", "3a", 0, 0, 0.4018], ["Cd", "3a", 0, 0, 0.5983], ["Zn", "3a", 0, 0, 0.7986], ["Se", "3a", 0, 0, 0.0503], ["Se", "3a", 0, 0, 0.2468], ["Se", "3a", 0, 0, 0.4523], ["Se", "3a", 0, 0, 0.6485], ["Se", "3a", 0, 0, 0.8452]], "relaxed_in": "r²SCAN+rVV10", "starting_structure": "a calculated one from the Alexandria database"}, "values": {"host_band_gap_eV": 1.57, "stable_charges": [1, 0, -1], "transition_levels": [{"charges": "+1/0", "above_valence_band_eV": 0.29, "below_conduction_band_eV": 1.28}, {"charges": "0/-1", "above_valence_band_eV": 1.48, "below_conduction_band_eV": 0.09}], "formation_energy_with_fermi_level_at_valence_band_top_eV": {"+2": 0.74, "+1": 0.68, "0": 0.97, "-1": 2.45, "-2": 4.04}, "formation_energy_with_fermi_level_in_mid_gap_eV": 0.97, "growth_for_these_energies": {"favours_the_defect": "most", "chemical_potentials_from_elements_at_0_K_eV": {"Se": 0.0, "Zn": -1.66}, "in_equilibrium_with": ["the phases into which the crystal would decompose, in its place", "elemental Se", "solid ZnSe from the Materials Project"]}, "opposite_growth": {"chemical_potentials_from_elements_at_0_K_eV": {"Se": -1.45, "Zn": -0.2}, "in_equilibrium_with": ["the phases into which the crystal would decompose, in its place", "elemental Cd", "solid CdSe from the Materials Project", "solid ZnSe from the Materials Project"], "adds_to_formation_energy_eV": 2.91}, "unpaired_electrons": {"+1": 1, "0": 0, "-1": 1}, "capture_of_a_carrier": {"charge_before": 1, "captures": "electron", "zero_phonon_line_eV": 1.28, "relaxation_energy_eV": 0.53, "mean_phonon_energy_meV": 18, "huang_rhys_factor": 29.8, "classical_barrier_to_nonradiative_capture_eV": 0.26, "emission_peak_if_radiative_eV": 0.75, "emission_width_at_300_K_eV": 0.4}}, "ground_state": {"method": "r²SCAN+rVV10", "program": "our DFT code", "energy_above_hull_meV_per_atom": 18, "magnetic_order": "none"}, "notes_on_the_results": {"notes": ["Aligned by the mean electrostatic potential, HSE06's valence-band top lies 0.27 eV below r²SCAN+rVV10's, and its conduction-band bottom 0.26 eV above r²SCAN+rVV10's, whose gap is 1.04 eV with the supercell's settings. Unless it is said below, a deep level stays put while those edges move, so its depth changes by that edge's shift.", "At a charge of +1, with one unpaired electron and 67% of the atoms' spin on two Se, it has 3 Se at 2.42 to 2.70 Å, where Zn had 4 Se at 2.44 to 2.54 Å (of which 1 Se is now 3.25 Å away), and lies 0.5 Å off the site. At a charge of 0, it has 3 Se at 2.45 to 2.66 Å, where Zn had 4 Se at 2.44 to 2.54 Å (of which 1 Se is now 3.57 Å away), and lies 0.9 Å off the site. At a charge of −1, with one unpaired electron and 61% of the atoms' spin on one Se, it has 3 Se at 2.61 to 2.94 Å, where Zn had 4 Se at 2.44 to 2.54 Å (of which 1 Se is now 3.65 Å away), and lies 1.2 Å off the site.", "At a charge of −2 it or the atoms near it can rearrange, but the best such structure that was found misses being stable by 0.02 eV where it comes nearest: it has 2 Se at 2.48 to 2.92 Å and 1 Cd at 2.66 Å, where Zn had 4 Se at 2.44 to 2.54 Å (of which 2 Se are now 3.35 to 3.71 Å away), and lies 1.6 Å off the site, and one Se atom has moved 1.1 Å away from the defect's site.", "These energies put the crystal 18 meV per atom above its competing phases of other formulas, which is within the functional's error, so it is taken as level with them, which narrows the chemical potentials' range or fixes them.", "At a charge of +1 the defect can capture an electron from the conduction-band bottom, which frees 1.28 eV. The atoms then move, by 4.5 amu^½ Å in mass-weighted distance, and give 0.53 eV to phonons, so the emission peaks at 0.75 eV. Of that relaxation, 0.08 eV is the correction for the cell's size, mostly for the ions' polarisation beyond it. The motion and its forces are only those within the cell. By the forces that set off that motion, the phonons' mean energy is 18 meV, and so the Huang–Rhys factor is 30. That makes the band 0.23 eV wide at half its height in the cold, and 0.40 eV at 300 K. The two states' parabolas cross 0.26 eV up, which is the classical barrier to capture without light. Any error in HSE06's gap passes into these energies. Stiff modes rule the phonons' mean energy, so the Huang–Rhys factor is a lower bound. In our tests in GaN, this method's emission peaks were 0.15 to 0.9 eV too low.", "The level (0/−1) lies inside r²SCAN's own conduction band, and would leave the gap if it moved with that edge to HSE06's. The level (0/−1) lies so near the conduction-band bottom that the charge −1 may not be stable. Only the nearest neighbours are listed, so longer bonds may be left out.", "The remaining notes are on the crystal's structure and ground state.", "At its size, the gap in r²SCAN+rVV10 is typically 20 to 40% too narrow, by our tests, and can be under half the real one."], "on_the_method": {"known_error": "This sort of defect wasn't checked systematically, but donors' levels deeper than 0.1 eV were 0.4 eV from measured ones on average, and anion vacancies' 0.6 eV; formation energies were 0.5 eV off for Schottky and Frenkel pairs, nearly all in halides, and a like calculation of neutral oxygen vacancies was 0.8 eV off."}}, "run_times": {"this_property": ["Our DFT code, r²SCAN single point, 2 runs (10 atoms): 15 s (49 k-points) and 31 s (169 k-points) on 4 vCPUs (AMD EPYC).", "Our DFT code, r²SCAN single point with band energies, 2 runs (10 atoms, 49 k-points): 15 s (bands at 3 k-points) and 25 s (bands at 28 k-points) on 4 vCPUs (AMD EPYC).", "Our DFT code, HSE06 single point (10 atoms, 64 k-points): 83 s on 16 vCPUs (Intel Xeon).", "Our DFT code, r²SCAN single point with band energies (10 atoms, 100 k-points, bands at 4 k-points): 15 s on 4 vCPUs (Intel Xeon 6975P-C).", "Our DFT code, r²SCAN DFPT Γ-point phonons, permittivity and Born charges with their ground state (10 atoms, 100 k-points, 200-point k-mesh for the density and further k-points of its own for the field's response): 6.9 min on 4 vCPUs (Intel Xeon Platinum 8488C).", "pydefect, finite-size charge corrections, 26 runs: 2 to 4 s each on 4 vCPUs (AMD EPYC), summing to 56 s.", "Its runs, timed or not, include those on the perfect crystal, and any on an element, but not those behind its hull of competing phases."]}}